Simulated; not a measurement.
{"formula": "BaCaSiS4", "space_group": "P2_1/m", "property": "Seebeck coefficient against doping and temperature", "of": {"carriers": "electrons"}, "method": {"name": "Boltzmann equation at a constant relaxation time, on r²SCAN's bands with spin–orbit coupling and without rVV10", "program": "The DFT code and BoltzTraP2 26.3.1", "known_error": "In our only tests with gaps over 1 eV in r²SCAN, on three oxides and TiCoSb, whose gaps reach 2.2 eV, it fell short of all 14 measured coefficients, typically by a third."}, "notes": ["BoltzTraP2 interpolated the bands from 314 k-points that symmetry leaves distinct, and misses further points near the edges by about 1 meV.", "Each mass is that of one parabolic band with as many electrons and the same conductivity or Seebeck coefficient.", "The values without an axis are for grains of all orientations side by side. In so low a symmetry the axes are the conductivity's principal ones, which are found anew at each doping and temperature.", "While one sign of carrier conducts, the coefficient depends on how the relaxation time changes with energy, and not on its length. The second set of values has scattering in proportion to the density of states, which in doped crystals missed measurements by more, nearly always falling short, and sometimes had the wrong sign.", "The highest power factor is sought among the dopings of 10¹⁷ to 10²¹ per cm³ that give the coefficient the carriers' own sign, and leave the Fermi level within 0.5 eV of the gap.", "Doping only moves the Fermi level in the static crystal's bands, which is crude at 10²¹ per cm³. Phonon drag and polarons are left out, and whether the crystal can be so doped or so heated isn't calculated.", "The remaining notes are on the crystal's structure and ground state.", "The gap in r²SCAN+rVV10 is typically 20 to 30% too narrow, by our tests."], "structure": {"cell": {"a": 6.485, "b": 6.642, "c": 8.358, "beta": 108.11}, "sites": [["Ba", "2e", 0.2291, 0.25, 0.43], ["Ca", "2e", 0.2722, 0.25, 0.9484], ["Si", "2e", 0.7169, 0.25, 0.8149], ["S", "2e", 0.9057, 0.25, 0.6468], ["S", "2e", 0.909, 0.25, 0.0683], ["S", "4f", 0.4973, 0.5001, 0.2345]], "relaxed_in": "r²SCAN+rVV10", "starting_structure": "a calculated one from the Alexandria database"}, "values": {"net_doping_per_cm3": [1e+18, 1e+19, 1e+20, 1e+21], "seebeck_coefficient_microvolt_per_K": {"300 K": [-473, -278, -109, -29], "600 K": [-564, -367, -181, -56], "900 K": [-619, -422, -230, -79]}, "seebeck_coefficient_with_scattering_by_density_of_states_microvolt_per_K": {"300 K": [-425, -233, -77, -18], "600 K": [-514, -318, -137, -34], "900 K": [-567, -369, -181, -47]}, "seebeck_coefficient_by_axis_microvolt_per_K": {"best conducting": {"300 K": [-473, -278, -109, -28], "600 K": [-564, -367, -181, -55], "900 K": [-619, -421, -230, -77]}, "second": {"300 K": [-462, -289, -118, -33], "600 K": [-579, -381, -194, -62], "900 K": [-635, -437, -244, -84]}, "third": {"300 K": [-485, -267, -96, -22], "600 K": [-545, -348, -161, -49], "900 K": [-597, -399, -209, -75]}}, "conductivity_over_relaxation_time_1e18_per_ohm_m_s": {"300 K": [0.036, 0.36, 3.5, 33], "600 K": [0.035, 0.35, 3.5, 33], "900 K": [0.035, 0.35, 3.4, 32]}, "conductivity_over_relaxation_time_by_axis_1e18_per_ohm_m_s": {"best conducting": {"300 K": [0.056, 0.56, 5.6, 52], "600 K": [0.056, 0.56, 5.5, 51], "900 K": [0.055, 0.55, 5.4, 50]}, "second": {"300 K": [0.025, 0.26, 2.8, 33], "600 K": [0.028, 0.28, 2.9, 33], "900 K": [0.029, 0.29, 3.0, 32]}, "third": {"300 K": [0.025, 0.25, 2.3, 14], "600 K": [0.022, 0.22, 2.0, 14], "900 K": [0.02, 0.2, 1.9, 14]}}, "fermi_level_above_the_conduction_band_bottom_eV": {"300 K": [-0.08, -0.01, 0.08, 0.39], "600 K": [-0.21, -0.09, 0.06, 0.39], "900 K": [-0.36, -0.18, 0.02, 0.38]}, "conductivity_mass_in_electron_masses": {"300 K": [0.79, 0.79, 0.79, 0.86], "600 K": [0.8, 0.8, 0.81, 0.86], "900 K": [0.81, 0.82, 0.82, 0.88]}, "seebeck_mass_in_electron_masses": {"300 K": [0.85, 0.85, 0.86, 0.97], "600 K": [0.86, 0.87, 0.87, 0.95], "900 K": [0.88, 0.88, 0.89, 0.92]}, "highest_power_factor_over_relaxation_time_1e10_W_per_m_K2_s": {"300 K": 4.2, "600 K": 12, "900 K": 23}, "doping_at_that_power_factor_per_cm3": {"300 K": 7e+19, "600 K": 2e+20, "900 K": 4e+20}, "seebeck_coefficient_at_that_power_factor_microvolt_per_K": {"300 K": -130, "600 K": -122, "900 K": -129}, "gap_of_these_bands_eV": 3.03}, "ground_state": {"method": "r²SCAN+rVV10", "program": "dft", "energy_above_hull_meV_per_atom": 0, "magnetic_order": "none"}, "notes_on_the_results": {"notes": ["The bands have a gap of 3.03 eV, against a gap of 3.03 eV without spin–orbit coupling.", "Within 0.3 eV of their bottom, the conduction bands have minima at the zone-boundary point k = (0.5, 0, 0) (one valley). Here k is in the reciprocal axes of the conventional cell. Valleys with a barrier of under 15 meV between them count as one."]}, "run_times": {"this_property": ["r²SCAN single point (14 atoms, 30 k-points): 15 s on 4 vCPUs (AMD EPYC).", "r²SCAN single point (14 atoms, 120 k-points): 11 s on 16 vCPUs (AMD EPYC).", "r²SCAN single point with band energies (14 atoms, 30 k-points, bands at 76 k-points): 10 s on 16 vCPUs (AMD EPYC).", "r²SCAN single point with band energies (14 atoms, 30 k-points, bands at 21 k-points): 15 s on 4 vCPUs (AMD EPYC).", "r²SCAN+SOC single point with band energies, 3 runs (14 atoms, 30 k-points): from 10 s (bands at 39 k-points) to 2.0 min (bands at 175 k-points) on 16 vCPUs, summing to 4.1 min.", "BoltzTraP2, band interpolation and Boltzmann transport (14 atoms, 14 bands, 314 irreducible k-points): 7 s on 4 vCPUs (AMD EPYC).", "BoltzTraP2, band interpolation and search for valleys (14 atoms, 14 bands, 314 irreducible k-points): 3 s on 4 vCPUs (AMD EPYC).", "Together these used 73 vCPU-minutes."]}}